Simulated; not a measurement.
{"formula": "K2NF7", "space_group": "P-1", "property": "electric field gradients and quadrupole couplings", "method": {"name": "r²SCAN", "program": "dft", "known_error": "In our tests on 74 crystals, none a known magnet or with a U, 83 quadrupole couplings lay typically 10% from the measured ones, but small ones can be far off, and in four salts with nearly degenerate d orbitals Fe's Mössbauer splittings were mostly 1.6 to 3 times too large."}, "notes": ["The gradients are for atoms at rest. Vzz is the tensor's principal value of largest size. A coupling is the size of eQVzz/h, for the isotope's tabulated quadrupole moment Q (Stone, IAEA, INDC(NDS)-0833, 2021). A site's number counts its element's sites in the structure's order.", "The gradients are those of the magnetic state, whose order, uneven filling of the orbitals or slight distortion can give a site a gradient or an asymmetry that the structure's symmetry forbids. Where it makes a site's atoms differ, the largest is given. An NQR line leaves out the hyperfine field of that order, which would split it.", "The remaining notes are on the crystal's structure and ground state.", "Where the moments lie on non-metals, the gap in r²SCAN can be far narrower than a hybrid functional's.", "r²SCAN can choose the wrong magnetic order, or give one to a crystal that really has none."], "caution": "The crystal's structure or ground state is in some doubt; see the notes after the results.", "structure": {"cell": {"a": 7.167, "b": 7.814, "c": 7.987, "alpha": 77.5, "beta": 63.56, "gamma": 63.04}, "sites": [["K", "2i", 0.114, 0.0241, 0.2491], ["K", "2i", 0.3795, 0.9901, 0.7504], ["N", "2i", 0.2987, 0.5742, 0.2933], ["F", "2i", 0.0665, 0.86, 0.011], ["F", "2i", 0.1781, 0.1416, 0.5044], ["F", "2i", 0.1851, 0.4982, 0.2516], ["F", "2i", 0.2659, 0.5106, 0.4749], ["F", "2i", 0.3206, 0.8612, 0.4956], ["F", "2i", 0.4392, 0.1403, 0.99], ["F", "2i", 0.4755, 0.5467, 0.8033]], "relaxed_in": "r²SCAN", "starting_structure": "a calculated one from the Alexandria database"}, "values": {"sites": {"K1": {"Vzz_1e21_V_per_m2": 1.68, "asymmetry": 0.09, "isotope": "39K", "quadrupole_coupling_size_MHz": 2.45, "highest_NQR_line_MHz": 1.23}, "K2": {"Vzz_1e21_V_per_m2": 1.89, "asymmetry": 0.09, "isotope": "39K", "quadrupole_coupling_size_MHz": 2.76, "highest_NQR_line_MHz": 1.38}, "N": {"Vzz_1e21_V_per_m2": -13.5, "asymmetry": 0.01, "Vzz_axis": "at 63° to its shortest bond (to F)", "isotope": "14N", "quadrupole_coupling_size_MHz": 6.65, "highest_NQR_line_MHz": 5.0}, "F1": {"Vzz_1e21_V_per_m2": 24.9, "asymmetry": 0.01}, "F2": {"Vzz_1e21_V_per_m2": 24.8, "asymmetry": 0.01}, "F3": {"Vzz_1e21_V_per_m2": 38.8, "asymmetry": 0.05}, "F4": {"Vzz_1e21_V_per_m2": 38.7, "asymmetry": 0.05}, "F5": {"Vzz_1e21_V_per_m2": 24.9, "asymmetry": 0.0}, "F6": {"Vzz_1e21_V_per_m2": 24.9, "asymmetry": 0.0}, "F7": {"Vzz_1e21_V_per_m2": 38.3, "asymmetry": 0.04}}}, "ground_state": {"method": "r²SCAN", "program": "dft", "energy_above_hull_meV_per_atom": 29, "magnetic_order": "ferromagnetic", "kind_of_order_is_decided_in_this_method": false}, "notes_on_the_results": {"notes": ["By Löwdin's projections, N's p orbital along the axis of Vzz holds 1.29 electrons, and the two across it 0.75 each on average. These counts move charge from anions to cations, so they compare only between sites with like neighbours, and to about 0.03 electron. In our tests such counts followed large changes of a gradient, but not always those of about 10%.", "The remaining notes are on the crystal's structure and ground state.", "The magnetic order is undecided, since the lowest states are too close to rank with confidence."]}, "run_times": {"this_property": ["r²SCAN single point with electric field gradients (20 atoms, 180 k-points, spin-polarised): 1.8 min on 16 vCPUs (Intel Xeon).", "r²SCAN single point (20 atoms, 180 k-points, spin-polarised): 2.4 min on 16 vCPUs (Intel Xeon).", "Together these used 66 vCPU-minutes."]}}